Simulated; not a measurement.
{"material": "amorphous SrO on SiGe", "family": "amorphous insulators on silicon, germanium and other cubic channels", "design": {"channel": "SiGe", "host": "Sr", "guest": null, "share": 0.3, "nitrogen": 0}, "what": "one periodic stack of amorphous SrO and SiGe(001), with two interfaces", "formula": "Sr58Ge44O74Si44", "method": "A stack is periodic, with two abrupt interfaces on SiGe(001), and has no native oxide, interlayer, hydrogen or fixed charge. The insulator has just enough extra anions to take the electrons of the faces' cut bonds. The channel is an unstrained, ordered cell of eight atoms, and not a random alloy. The insulator was melted and quenched between the faces by the learned potential PET-MAD, with every mass set to 25 u, under restraints that keep the channel whole, its back bonds free of anions, the anions apart and the film unpolarised. Then r²SCAN relaxed it for up to about eight steps at one k-point, with the channel's inner planes held, and lined up the two sides by the potentials at their atoms. The insulator's edges are medians over 6 cells of the glass alone, which PET-MAD quenched and r²SCAN relaxed. They are from PBE0 with 1/ε∞ of exact exchange, in one snapshot of PET-MAD's zero-point and 300 K vibrations. The channel's edges are HSE06's at r²SCAN's lattice, with the valence edge raised as spin–orbit coupling raises r²SCAN's. The code is our DFT code, but for the channel's lattice and spin–orbit shift and the glass's ε∞, which are VASP's.", "check_against_measurements": {"summary": "This method failed its check, against internal photoemission from one group on 12 channels and photoemission from seven groups on silicon. Between channels, a change in the insulator's conduction edge over the channel's valence edge was 0.68 eV off (root mean square), where 0.5 was allowed and predicting no change gives 0.70. A change of insulator was 0.69 eV off for electrons, against 0.64, and 0.87 for holes, against 0.92. Without silica, both were about twice as far off as predicting no change. Against internal photoemission, the conduction edges of insulators other than silica lay 0.5 eV too low on silicon, on average, and 0.5 eV too high on germanium. Barriers for holes were 0.7 eV too high on average, and Al₂O₃'s and HfO₂'s on silicon 0.9 to 2.3 eV too high. Nine of the alloy channels weren't compared, SiGe among them. The channel's gap, which the barrier for electrons subtracts, is unchecked, as are the density, the permittivity and the bonds.", "properties": {}}, "caveats": ["The potential feels no long-range field, and it sets where the ions near the interface end up, and so the interface's dipole. Melting eight pairs again in r²SCAN moved their mean barriers by up to 0.7 eV, and the standard errors leave that out.", "A stack has a gap if r²SCAN gives it over 0.3 eV at its one k-point. The others are averaged in, and the mean is unsound if they are the majority.", "By our own rule, a cell is partly crystallised if its cations' strongest Bragg peak is over half a perfect crystal's. Glassy ones have 0.15 to 0.4 of it, and some lie between.", "The hybrid's gaps of these glasses can miss those of real films by about 2 eV either way. Silica's is 9.9 eV against a measured 8.9 (Afanas'ev and Stesmans, 2000)."], "this_stack": {"electron_barrier_ev": 1.262, "hole_barrier_ev": 1.982, "r2scan_gap_at_one_k_point_ev": 1.052}, "mean_of_all_stacks": {"electron_barrier_ev": 1.232, "hole_barrier_ev": 2.012, "percent_with_a_gap": 100.0}, "partly_crystallised": false, "strongest_bragg_peak_of_the_cations": 0.154, "mean_atom_of_the_channel_faces": {"bonds_to_insulator_anions": 2.0, "bonds_to_insulator_cations": 0.0, "bonds_along_the_face": 0.0, "share_with_under_four_bonds": 0.0}, "largest_force_left_ev_angstrom": 0.146, "quench_ps": 13.8, "structure_from_learned_potential": {"lattice_angstrom": [[11.106, 0.0, 0.0], [0.0, 11.106, 0.0], [0.0, 0.0, 37.923]], "sites_fractional": [["Si", 0.9823, 0.9832, 0.3682], ["Ge", 0.2708, 0.2774, 0.3629], ["Si", 0.0271, 0.5211, 0.3654], ["Ge", 0.2318, 0.7358, 0.3657], ["Si", 0.536, 0.0201, 0.3686], ["Ge", 0.7437, 0.2333, 0.3667], ["Si", 0.489, 0.4736, 0.3689], ["Ge", 0.7735, 0.7725, 0.3659], ["Si", 0.1261, 0.3837, 0.3277], ["Ge", 0.3901, 0.1255, 0.3313], ["Si", 0.1189, 0.8781, 0.3303], ["Ge", 0.3876, 0.6235, 0.3315], ["Si", 0.6232, 0.3722, 0.3308], ["Ge", 0.8866, 0.1247, 0.3296], ["Si", 0.6265, 0.8795, 0.3296], ["Ge", 0.8851, 0.6267, 0.3298], ["Si", 0.0059, 0.2525, 0.2931], ["Ge", 0.2504, 0.0036, 0.2948], ["Si", 0.0044, 0.7521, 0.2925], ["Ge", 0.2532, 0.507, 0.2926], ["Si", 0.5057, 0.2502, 0.2928], ["Ge", 0.7511, 0.0043, 0.2929], ["Si", 0.5052, 0.7518, 0.2939], ["Ge", 0.7481, 0.502, 0.2945], ["Si", 0.1223, 0.125, 0.2563], ["Ge", 0.3778, 0.375, 0.2563], ["Si", 0.1223, 0.625, 0.2563], ["Ge", 0.3778, 0.875, 0.2563], ["Si", 0.6223, 0.125, 0.2563], ["Ge", 0.8778, 0.375, 0.2563], ["Si", 0.6223, 0.625, 0.2563], ["Ge", 0.8778, 0.875, 0.2563], ["Si", 0.0027, 0.0, 0.2196], ["Ge", 0.2472, 0.25, 0.2196], ["Si", 0.0027, 0.5, 0.2196], ["Ge", 0.2472, 0.75, 0.2196], ["Si", 0.5027, 0.0, 0.2196], ["Ge", 0.7472, 0.25, 0.2196], ["Si", 0.5027, 0.5, 0.2196], ["Ge", 0.7472, 0.75, 0.2196], ["Si", 0.1223, 0.375, 0.183], ["Ge", 0.3778, 0.125, 0.183], ["Si", 0.1223, 0.875, 0.183], ["Ge", 0.3778, 0.625, 0.183], ["Si", 0.6223, 0.375, 0.183], ["Ge", 0.8778, 0.125, 0.183], ["Si", 0.6223, 0.875, 0.183], ["Ge", 0.8778, 0.625, 0.183], ["Si", 0.0027, 0.25, 0.1464], ["Ge", 0.2472, 0.0, 0.1464], ["Si", 0.0027, 0.75, 0.1464], ["Ge", 0.2472, 0.5, 0.1464], ["Si", 0.5027, 0.25, 0.1464], ["Ge", 0.7472, 0.0, 0.1464], ["Si", 0.5027, 0.75, 0.1464], ["Ge", 0.7472, 0.5, 0.1464], ["Si", 0.1223, 0.125, 0.1098], ["Ge", 0.3778, 0.375, 0.1098], ["Si", 0.1223, 0.625, 0.1098], ["Ge", 0.3778, 0.875, 0.1098], ["Si", 0.6223, 0.125, 0.1098], ["Ge", 0.8778, 0.375, 0.1098], ["Si", 0.6223, 0.625, 0.1098], ["Ge", 0.8778, 0.875, 0.1098], ["Si", 0.0073, 0.9994, 0.0723], ["Ge", 0.2521, 0.2413, 0.0738], ["Si", 0.0087, 0.4983, 0.073], ["Ge", 0.2492, 0.7472, 0.0699], ["Si", 0.507, 0.9995, 0.0733], ["Ge", 0.7486, 0.2459, 0.074], ["Si", 0.4997, 0.5075, 0.0731], ["Ge", 0.7491, 0.7469, 0.0721], ["Si", 0.1271, 0.3634, 0.0381], ["Ge", 0.3916, 0.1292, 0.0366], ["Si", 0.1301, 0.8831, 0.0329], ["Ge", 0.3823, 0.6229, 0.0308], ["Si", 0.6248, 0.3803, 0.041], ["Ge", 0.8848, 0.1287, 0.037], ["Si", 0.6244, 0.8767, 0.0358], ["Ge", 0.8916, 0.629, 0.036], ["Si", 0.9962, 0.2599, 0.9995], ["Ge", 0.2844, 0.9958, 0.9961], ["Si", 0.9889, 0.7752, 0.9981], ["Ge", 0.2637, 0.46, 0.9983], ["Si", 0.4954, 0.2793, 0.0031], ["Ge", 0.7666, 0.9938, 0.0002], ["Si", 0.4936, 0.7739, 0.9966], ["Ge", 0.776, 0.4751, 0.0052], ["Sr", 0.7336, 0.0591, 0.8705], ["Sr", 0.8496, 0.9655, 0.5312], ["Sr", 0.2037, 0.0653, 0.6901], ["O", 0.2694, 0.7848, 0.4085], ["Sr", 0.264, 0.0172, 0.4131], ["Sr", 0.9342, 0.5342, 0.9306], ["O", 0.8764, 0.5929, 0.4704], ["O", 0.248, 0.0885, 0.6236], ["O", 0.6255, 0.1024, 0.6708], ["Sr", 0.4022, 0.8809, 0.9174], ["Sr", 0.3346, 0.4886, 0.8517], ["O", 0.0451, 0.7477, 0.582], ["O", 0.2903, 0.6257, 0.621], ["O", 0.6441, 0.1107, 0.3806], ["O", 0.5586, 0.7403, 0.9598], ["O", 0.7181, 0.8754, 0.818], ["O", 0.3377, 0.7572, 0.7959], ["Sr", 0.5701, 0.7473, 0.5592], ["O", 0.7341, 0.5027, 0.9617], ["Sr", 0.057, 0.9626, 0.9288], ["Sr", 0.5968, 0.1261, 0.547], ["Sr", 0.7695, 0.4048, 0.8624], ["Sr", 0.8131, 0.0545, 0.4442], ["Sr", 0.4398, 0.1746, 0.6474], ["O", 0.3809, 0.8628, 0.9851], ["O", 0.88, 0.914, 0.8919], ["O", 0.653, 0.586, 0.6002], ["Sr", 0.3404, 0.9507, 0.759], ["Sr", 0.5084, 0.859, 0.8329], ["O", 0.6236, 0.6876, 0.7272], ["Sr", 0.2627, 0.2959, 0.7562], ["O", 0.3882, 0.9316, 0.697], ["O", 0.1156, 0.8309, 0.7157], ["O", 0.4199, 0.6027, 0.5435], ["Sr", 0.7617, 0.3876, 0.6002], ["O", 0.8763, 0.8898, 0.3813], ["Sr", 0.6089, 0.9066, 0.6957], ["O", 0.896, 0.367, 0.9896], ["O", 0.1859, 0.4758, 0.9581], ["Sr", 0.4712, 0.9447, 0.4854], ["Sr", 0.0197, 0.2649, 0.4238], ["O", 0.9687, 0.4637, 0.3997], ["Sr", 0.076, 0.5558, 0.6175], ["Sr", 0.2592, 0.7273, 0.5605], ["Sr", 0.2844, 0.7611, 0.676], ["O", 0.5412, 0.4196, 0.6568], ["O", 0.2012, 0.8563, 0.8969], ["Sr", 0.1454, 0.6534, 0.755], ["O", 0.7895, 0.1593, 0.5703], ["O", 0.3757, 0.3893, 0.3785], ["O", 0.7764, 0.7697, 0.5416], ["O", 0.1191, 0.626, 0.3799], ["O", 0.7971, 0.2694, 0.409], ["O", 0.7333, 0.8426, 0.6462], ["O", 0.5764, 0.2219, 0.9731], ["Sr", 0.0478, 0.2263, 0.6242], ["Sr", 0.7866, 0.067, 0.6328], ["O", 0.4452, 0.9451, 0.5508], ["O", 0.3322, 0.2459, 0.6998], ["Sr", 0.6647, 0.608, 0.6672], ["O", 0.2875, 0.0349, 0.4729], ["O", 0.329, 0.2966, 0.879], ["O", 0.6807, 0.014, 0.4941], ["Sr", 0.4525, 0.6164, 0.7598], ["O", 0.2752, 0.046, 0.9522], ["Sr", 0.1381, 0.321, 0.9125], ["O", 0.4347, 0.4064, 0.7955], ["O", 0.3123, 0.6048, 0.7163], ["O", 0.5162, 0.7397, 0.4712], ["Sr", 0.3085, 0.1169, 0.5636], ["Sr", 0.0998, 0.9475, 0.6022], ["O", 0.9325, 0.8811, 0.4753], ["Sr", 0.7017, 0.0476, 0.7784], ["O", 0.4959, 0.0362, 0.7941], ["Sr", 0.9226, 0.8325, 0.683], ["O", 0.1761, 0.0939, 0.7566], ["Sr", 0.6502, 0.3974, 0.7798], ["O", 0.6315, 0.2754, 0.8931], ["Sr", 0.7805, 0.7283, 0.7688], ["Sr", 0.8626, 0.7462, 0.849], ["O", 0.033, 0.0441, 0.4035], ["Sr", 0.7695, 0.4978, 0.4237], ["Sr", 0.9318, 0.3809, 0.7858], ["O", 0.1694, 0.6708, 0.5008], ["Sr", 0.3211, 0.4441, 0.6753], ["Sr", 0.7659, 0.8104, 0.9353], ["O", 0.7875, 0.5349, 0.807], ["O", 0.4163, 0.6636, 0.8882], ["Sr", 0.9629, 0.4266, 0.6938], ["O", 0.8806, 0.8728, 0.9892], ["O", 0.2173, 0.2274, 0.4029], ["O", 0.7391, 0.0265, 0.9556], ["O", 0.9919, 0.0148, 0.6498], ["Sr", 0.6793, 0.2924, 0.6894], ["O", 0.0794, 0.0915, 0.5542], ["O", 0.5492, 0.5247, 0.4039], ["Sr", 0.4997, 0.7424, 0.4096], ["O", 0.951, 0.4447, 0.5707], ["Sr", 0.0184, 0.9471, 0.7627], ["O", 0.8485, 0.2892, 0.6493], ["O", 0.0283, 0.7297, 0.9592], ["O", 0.9018, 0.6114, 0.66], ["O", 0.8022, 0.3625, 0.7368], ["Sr", 0.3668, 0.5946, 0.4855], ["Sr", 0.7426, 0.7612, 0.4757], ["O", 0.0366, 0.1936, 0.964], ["O", 0.4674, 0.2539, 0.5813], ["Sr", 0.5785, 0.5632, 0.921], ["Sr", 0.0968, 0.0145, 0.4927], ["O", 0.7264, 0.2298, 0.8159], ["O", 0.4793, 0.9624, 0.4035], ["O", 0.7706, 0.6245, 0.8962], ["O", 0.0153, 0.7687, 0.7993], ["O", 0.1258, 0.3883, 0.653], ["O", 0.7244, 0.7223, 0.4073], ["O", 0.3889, 0.3612, 0.9837], ["Sr", 0.7709, 0.2511, 0.9435], ["Sr", 0.4858, 0.2053, 0.8365], ["Sr", 0.1808, 0.7554, 0.8426], ["Sr", 0.4577, 0.4797, 0.5956], ["Sr", 0.4528, 0.1893, 0.9212], ["Sr", 0.9484, 0.258, 0.5354], ["O", 0.9231, 0.3441, 0.9011], ["O", 0.0901, 0.4407, 0.7514], ["Sr", 0.2234, 0.6592, 0.9253], ["Sr", 0.8279, 0.7166, 0.6033], ["Sr", 0.0487, 0.7113, 0.4475], ["O", 0.9571, 0.174, 0.478], ["Sr", 0.9647, 0.6258, 0.5289], ["O", 0.817, 0.9186, 0.7359], ["O", 0.141, 0.5621, 0.8763], ["O", 0.5191, 0.0117, 0.8803]]}, "structure_after_r2scan": {"lattice_angstrom": [[11.106, 0.0, 0.0], [0.0, 11.106, 0.0], [0.0, 0.0, 37.923]], "sites_fractional": [["Si", 0.9797, 0.978, 0.3685], ["Ge", 0.2642, 0.2746, 0.3638], ["Si", 0.0234, 0.5192, 0.3658], ["Ge", 0.2265, 0.7351, 0.3658], ["Si", 0.5299, 0.0144, 0.368], ["Ge", 0.735, 0.2283, 0.365], ["Si", 0.4814, 0.4706, 0.3667], ["Ge", 0.7674, 0.7709, 0.3655], ["Si", 0.1224, 0.3801, 0.3281], ["Ge", 0.384, 0.124, 0.3318], ["Si", 0.1153, 0.8742, 0.33], ["Ge", 0.3812, 0.6235, 0.331], ["Si", 0.6181, 0.3687, 0.3297], ["Ge", 0.8847, 0.1228, 0.33], ["Si", 0.6228, 0.8761, 0.3289], ["Ge", 0.8811, 0.6252, 0.3301], ["Si", 0.0033, 0.2507, 0.2928], ["Ge", 0.2477, 0.0006, 0.2946], ["Si", 0.0012, 0.7492, 0.2922], ["Ge", 0.2496, 0.5036, 0.2925], ["Si", 0.5011, 0.2465, 0.2924], ["Ge", 0.7495, 0.0019, 0.2927], ["Si", 0.502, 0.7495, 0.2932], ["Ge", 0.746, 0.4992, 0.2942], ["Si", 0.1223, 0.125, 0.2563], ["Ge", 0.3778, 0.375, 0.2563], ["Si", 0.1223, 0.625, 0.2563], ["Ge", 0.3778, 0.875, 0.2563], ["Si", 0.6223, 0.125, 0.2563], ["Ge", 0.8778, 0.375, 0.2563], ["Si", 0.6223, 0.625, 0.2563], ["Ge", 0.8778, 0.875, 0.2563], ["Si", 0.0027, 0.0, 0.2196], ["Ge", 0.2472, 0.25, 0.2196], ["Si", 0.0027, 0.5, 0.2196], ["Ge", 0.2472, 0.75, 0.2196], ["Si", 0.5027, 0.0, 0.2196], ["Ge", 0.7472, 0.25, 0.2196], ["Si", 0.5027, 0.5, 0.2196], ["Ge", 0.7472, 0.75, 0.2196], ["Si", 0.1223, 0.375, 0.183], ["Ge", 0.3778, 0.125, 0.183], ["Si", 0.1223, 0.875, 0.183], ["Ge", 0.3778, 0.625, 0.183], ["Si", 0.6223, 0.375, 0.183], ["Ge", 0.8778, 0.125, 0.183], ["Si", 0.6223, 0.875, 0.183], ["Ge", 0.8778, 0.625, 0.183], ["Si", 0.0027, 0.25, 0.1464], ["Ge", 0.2472, 0.0, 0.1464], ["Si", 0.0027, 0.75, 0.1464], ["Ge", 0.2472, 0.5, 0.1464], ["Si", 0.5027, 0.25, 0.1464], ["Ge", 0.7472, 0.0, 0.1464], ["Si", 0.5027, 0.75, 0.1464], ["Ge", 0.7472, 0.5, 0.1464], ["Si", 0.1223, 0.125, 0.1098], ["Ge", 0.3778, 0.375, 0.1098], ["Si", 0.1223, 0.625, 0.1098], ["Ge", 0.3778, 0.875, 0.1098], ["Si", 0.6223, 0.125, 0.1098], ["Ge", 0.8778, 0.375, 0.1098], ["Si", 0.6223, 0.625, 0.1098], ["Ge", 0.8778, 0.875, 0.1098], ["Si", 0.0042, 0.0009, 0.0727], ["Ge", 0.248, 0.2449, 0.0741], ["Si", 0.0061, 0.5002, 0.0727], ["Ge", 0.2478, 0.7478, 0.0704], ["Si", 0.5037, 0.0015, 0.0735], ["Ge", 0.7479, 0.2471, 0.0743], ["Si", 0.4992, 0.5073, 0.0732], ["Ge", 0.7466, 0.7496, 0.0723], ["Si", 0.1237, 0.3658, 0.0374], ["Ge", 0.3837, 0.1293, 0.0372], ["Si", 0.1228, 0.8802, 0.0338], ["Ge", 0.3805, 0.624, 0.0311], ["Si", 0.6222, 0.3781, 0.0409], ["Ge", 0.8837, 0.1316, 0.037], ["Si", 0.6211, 0.8795, 0.0358], ["Ge", 0.8867, 0.6308, 0.0359], ["Si", 0.9889, 0.2666, 0.9987], ["Ge", 0.2701, 0.9955, 0.998], ["Si", 0.9806, 0.7771, 0.9978], ["Ge", 0.2633, 0.4616, 0.9986], ["Si", 0.4912, 0.2753, 0.0037], ["Ge", 0.7638, 0.9978, 0.0007], ["Si", 0.485, 0.7797, 0.9975], ["Ge", 0.7685, 0.48, 0.0052], ["Sr", 0.6955, 0.0882, 0.8727], ["Sr", 0.8262, 0.9404, 0.5291], ["Sr", 0.1725, 0.0395, 0.687], ["O", 0.2668, 0.7871, 0.4078], ["Sr", 0.2629, 0.02, 0.4139], ["Sr", 0.9151, 0.5475, 0.9273], ["O", 0.8473, 0.5719, 0.4698], ["O", 0.2057, 0.0612, 0.6188], ["O", 0.5721, 0.0652, 0.6652], ["Sr", 0.3765, 0.8942, 0.9187], ["Sr", 0.3123, 0.4889, 0.8499], ["O", 0.0089, 0.7091, 0.5823], ["O", 0.2484, 0.5794, 0.62], ["O", 0.6391, 0.1044, 0.3798], ["O", 0.5455, 0.7482, 0.9597], ["O", 0.6601, 0.8344, 0.8128], ["O", 0.2931, 0.7183, 0.7987], ["Sr", 0.537, 0.7192, 0.554], ["O", 0.7219, 0.5056, 0.9619], ["Sr", 0.0363, 0.9707, 0.9276], ["Sr", 0.5673, 0.1018, 0.5434], ["Sr", 0.738, 0.4226, 0.8624], ["Sr", 0.7844, 0.0393, 0.4412], ["Sr", 0.3978, 0.1541, 0.6394], ["O", 0.3706, 0.8667, 0.9868], ["O", 0.8502, 0.9264, 0.889], ["O", 0.6164, 0.554, 0.5958], ["Sr", 0.284, 0.9138, 0.76], ["Sr", 0.4612, 0.8326, 0.8358], ["O", 0.5747, 0.649, 0.7236], ["Sr", 0.2149, 0.2704, 0.7522], ["O", 0.3355, 0.8877, 0.699], ["O", 0.0614, 0.7892, 0.7157], ["O", 0.3844, 0.5752, 0.5402], ["Sr", 0.7245, 0.3544, 0.5986], ["O", 0.8689, 0.8893, 0.3809], ["Sr", 0.557, 0.8724, 0.6926], ["O", 0.8884, 0.3733, 0.9901], ["O", 0.1919, 0.4776, 0.9578], ["Sr", 0.4487, 0.923, 0.4835], ["Sr", 0.0037, 0.2573, 0.4224], ["O", 0.9654, 0.4662, 0.4011], ["Sr", 0.0317, 0.5178, 0.6174], ["Sr", 0.217, 0.6828, 0.5597], ["Sr", 0.2274, 0.7234, 0.6764], ["O", 0.4984, 0.383, 0.6515], ["O", 0.1793, 0.8585, 0.8957], ["Sr", 0.0912, 0.6175, 0.7564], ["O", 0.7591, 0.1324, 0.5692], ["O", 0.3697, 0.3865, 0.3783], ["O", 0.7487, 0.7451, 0.5398], ["O", 0.1174, 0.6227, 0.3801], ["O", 0.7868, 0.2665, 0.4072], ["O", 0.6868, 0.8058, 0.644], ["O", 0.5646, 0.2134, 0.9728], ["Sr", 0.0011, 0.1908, 0.6223], ["Sr", 0.7414, 0.0312, 0.6303], ["O", 0.4265, 0.9234, 0.5478], ["O", 0.2966, 0.2152, 0.6965], ["Sr", 0.62, 0.5756, 0.6631], ["O", 0.2715, 0.0335, 0.4755], ["O", 0.2986, 0.2954, 0.8775], ["O", 0.6566, 0.9933, 0.4914], ["Sr", 0.4035, 0.5862, 0.7577], ["O", 0.2521, 0.0421, 0.9542], ["Sr", 0.1138, 0.3373, 0.9103], ["O", 0.3873, 0.3842, 0.7934], ["O", 0.2559, 0.5657, 0.7162], ["O", 0.4926, 0.7175, 0.4706], ["Sr", 0.2724, 0.0818, 0.5559], ["Sr", 0.0611, 0.9152, 0.5986], ["O", 0.9046, 0.8616, 0.4725], ["Sr", 0.6439, 0.0113, 0.7775], ["O", 0.4368, 0.0056, 0.7945], ["Sr", 0.8729, 0.7986, 0.6807], ["O", 0.1281, 0.0664, 0.7524], ["Sr", 0.6017, 0.3588, 0.7784], ["O", 0.6102, 0.2905, 0.8958], ["Sr", 0.7278, 0.691, 0.7663], ["Sr", 0.8213, 0.7639, 0.8471], ["O", 0.0338, 0.0337, 0.4042], ["Sr", 0.755, 0.4871, 0.42], ["Sr", 0.88, 0.331, 0.7837], ["O", 0.1344, 0.6383, 0.4992], ["Sr", 0.2777, 0.4134, 0.6716], ["Sr", 0.7447, 0.8247, 0.9345], ["O", 0.7443, 0.4953, 0.8019], ["O", 0.4011, 0.6657, 0.8873], ["Sr", 0.9121, 0.3874, 0.6929], ["O", 0.8737, 0.8749, 0.9883], ["O", 0.208, 0.2279, 0.404], ["O", 0.74, 0.0355, 0.9564], ["O", 0.9481, 0.9765, 0.6462], ["Sr", 0.6273, 0.2526, 0.6867], ["O", 0.0394, 0.0487, 0.5478], ["O", 0.5436, 0.5215, 0.4015], ["Sr", 0.4896, 0.7339, 0.4084], ["O", 0.9169, 0.41, 0.57], ["Sr", 0.9661, 0.9207, 0.758], ["O", 0.8015, 0.2512, 0.6482], ["O", 0.0209, 0.7318, 0.9589], ["O", 0.8527, 0.5731, 0.658], ["O", 0.7507, 0.3116, 0.7353], ["Sr", 0.3359, 0.575, 0.4816], ["Sr", 0.7172, 0.7426, 0.4745], ["O", 0.0237, 0.2042, 0.962], ["O", 0.4265, 0.2242, 0.5755], ["Sr", 0.5585, 0.5677, 0.9231], ["Sr", 0.068, 0.9982, 0.4842], ["O", 0.6721, 0.1931, 0.8153], ["O", 0.4762, 0.9568, 0.4035], ["O", 0.7467, 0.6319, 0.8948], ["O", 0.9744, 0.7567, 0.7998], ["O", 0.0778, 0.3487, 0.6536], ["O", 0.7166, 0.7194, 0.4066], ["O", 0.3879, 0.3621, 0.9847], ["Sr", 0.7581, 0.2621, 0.9443], ["Sr", 0.4269, 0.179, 0.8338], ["Sr", 0.1356, 0.7447, 0.8436], ["Sr", 0.4214, 0.4472, 0.591], ["Sr", 0.4297, 0.2077, 0.9217], ["Sr", 0.9167, 0.2287, 0.533], ["O", 0.8955, 0.3551, 0.8994], ["O", 0.0356, 0.406, 0.7508], ["Sr", 0.2127, 0.6633, 0.9261], ["Sr", 0.7886, 0.6851, 0.6011], ["Sr", 0.016, 0.6855, 0.4463], ["O", 0.9288, 0.1596, 0.4743], ["Sr", 0.93, 0.593, 0.5279], ["O", 0.762, 0.8841, 0.7333], ["O", 0.1184, 0.5565, 0.8806], ["O", 0.4873, 0.0228, 0.8806]]}, "definitions": "The barrier for holes is the channel's valence edge less the insulator's, and that for electrons is the insulator's conduction edge less the channel's. By our own rule, the glass's valence edge passes over one filled level for every 20 anions, which in oxides usually puts it 0.2 to 0.7 eV under the highest, and with nitrogen can put it further. Its conduction edge passes over up to as many empty levels that are spread over fewer than ten atoms.", "run_times": ["r²SCAN and HSE06 on the channel's crystal in our DFT code (8 atoms): 40 s on 16 vCPUs (AMD EPYC).", "melt, quench and vibrations of the glass with PET-MAD, 6 runs (100 atoms): 852 to 1,405 s each on 4 vCPUs (AMD EPYC, Intel Xeon).", "r²SCAN relaxation of the glass in our DFT code, 6 runs (100 atoms): 129 to 1,080 s each on 16 vCPUs (AMD EPYC, Intel Xeon).", "levels of the glass in our DFT code, once with HSE06 and twice with dielectric-dependent PBE0, 6 runs (100 atoms): 289 to 394 s each on 16 vCPUs (AMD EPYC, Intel Xeon).", "melt and quench of the insulator on the channel with PET-MAD, 10 runs (220 atoms): 510 to 1,125 s each on 16 vCPUs (AMD EPYC, Intel Xeon).", "r²SCAN relaxation of the stack in our DFT code, 10 runs (220 atoms): 192 to 528 s each on 16 vCPUs (AMD EPYC, Intel Xeon)."]}